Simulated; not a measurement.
{"formula": "Mg11Ni4In9", "space_group": "Cmmm", "property": "relaxed structure and formation energy", "method": {"name": "r²SCAN", "program": "dft", "known_error": "On alloys and other crystals with few anions or none in our tests, it missed measured formation enthalpies by 0.05 eV per atom and volumes by 1.5% on average. Its competing phases and elements may have used any of our builds. Put on one zero, their energies agreed within 0.13 meV per atom in nine of ten, but about one magnetic run in fifty ended in another state."}, "notes": ["DFT took every step of the relaxation. No distortion of lower symmetry was looked for, except any that an order of spins or orbitals brings, so the crystal may be unstable against one.", "The hull is built from a list of measured and predicted phases of these elements, in the same method. Most of those were relaxed by a learned potential and then loosely by DFT, which in a few left the potential's cell as it was.", "In our tests the cohesive energies of 22 transition metals missed by 0.4 eV per atom on average, and a compound carries its elements' errors in proportion.", "The states at the Fermi level are averaged over about 0.1 eV.", "A label such as Mg1 counts that element's sites, in the structure's order.", "The formation energy is relative to hcp Mg, ferromagnetic fcc Ni and tetragonal In.", "Our list of phases has no other structure of this formula, so none was compared."], "caution": "Some of these results are doubtful; see the notes after them.", "structure": {"cell": {"a": 12.674, "b": 18.848, "c": 4.023}, "sites": [["Mg", "2a", 0, 0, 0], ["Mg", "4g", 0.3112, 0, 0], ["Mg", "4i", 0, 0.1668, 0], ["Mg", "4i", 0, 0.3738, 0], ["Mg", "8p", 0.2437, 0.337, 0], ["Ni", "8q", 0.1454, 0.4038, 0.5], ["In", "2c", 0.5, 0, 0.5], ["In", "8q", 0.1185, 0.2619, 0.5], ["In", "8q", 0.1431, 0.0794, 0.5]], "relaxed_in": "r²SCAN", "before_relaxation": {"source": "a calculated one from the Alexandria database", "space_group": "Cmmm", "cell": {"a": 12.794, "b": 19.411, "c": 3.981}, "sites": [["Mg", "2a", 0, 0, 0], ["Mg", "4g", 0.311, 0, 0], ["Mg", "4i", 0, 0.1649, 0], ["Mg", "4i", 0, 0.3746, 0], ["Mg", "8p", 0.2446, 0.3375, 0], ["Ni", "8q", 0.145, 0.4032, 0.5], ["In", "2c", 0.5, 0, 0.5], ["In", "8q", 0.1184, 0.2619, 0.5], ["In", "8q", 0.142, 0.0786, 0.5]]}}, "values": {"formation_energy_eV_per_atom": -0.136, "energy_above_hull_meV_per_atom": 40, "cohesive_energy_eV_per_atom": 2.59, "band_gap_eV": 0.0, "states_at_fermi_level_per_eV_per_atom": 0.39, "unenhanced_sommerfeld_coefficient_mJ_per_K2_per_mol_of_atoms": 0.92, "density_g_per_cm3": 5.31, "volume_Å3_per_atom": 20.02, "magnetic_order": "none", "dimensions_of_bonding": 3, "is_polar": false, "nearest_neighbours_Å": {"Ni–In": 2.58, "Mg–Ni": 2.68, "Mg–In": 2.93}, "neighbours": {"Mg1": "8 In at 3.09 Å and 2 Mg at 3.14 Å", "Mg2 and Mg4": "4 Ni at 2.76 to 2.79 Å, 6 In at 3.12 to 3.29 Å and 4 Mg at 3.15 to 3.37 Å", "Mg3": "8 In (4 at 3.08 and 4 at 3.17 Å) and 3 Mg (1 at 3.14 and 2 at 3.25 Å)", "Mg5": "2 Ni at 2.68 Å, 6 In (4 at 2.93 and 2 at 3.25 Å) and 4 Mg at 3.15 to 3.28 Å [distorted cuboctahedron]", "Ni": "3 In (1 at 2.58 and 2 at 2.70 Å) and 6 Mg (2 at 2.68, 2 at 2.76 and 2 at 2.79 Å)", "In1": "4 Ni at 2.58 Å and 8 Mg (4 at 3.12 and 4 at 3.13 Å) [cuboctahedron]", "In2": "1 Ni at 2.70 Å, 8 Mg at 2.93 to 3.28 Å and 3 In (1 at 3.00, 1 at 3.36 and 1 at 3.45 Å) [distorted cuboctahedron]", "In3": "1 Ni at 2.70 Å, 8 Mg at 2.93 to 3.29 Å and 2 In at 2.99 and 3.45 Å"}, "shortest_distances_of_other_pairs_Å": {"Ni–Ni": 3.63}, "lowest_mixture_of_other_formulas": [{"formula": "MgNiIn", "space_group": "Fddd", "share_of_atoms": 0.5, "formation_energy_eV_per_atom": -0.218, "structure_is_from": "Alexandria"}, {"formula": "MgIn", "space_group": "P4/mmm", "share_of_atoms": 0.25, "formation_energy_eV_per_atom": -0.136, "structure_is_from": "the Materials Project"}, {"formula": "Mg2In", "space_group": "P-62m", "share_of_atoms": 0.25, "formation_energy_eV_per_atom": -0.13, "structure_is_from": "the Materials Project"}], "energy_above_that_mixture_meV_per_atom": 40}, "notes_on_the_results": {"notes": ["Started from a learned potential's guess instead, DFT relaxes the crystal into another form, which isn't clearly lower.", "The relaxed crystal is itself among the listed phases, one from Alexandria.", "No lower state came from starting with parallel or opposed spins."]}, "run_times": {"relaxation_and_ground_state": ["The learned potential PET-OMat, first guess at the structure, which DFT may not use (24 atoms): 14 s on 4 vCPUs (AMD EPYC).", "r²SCAN single point, 2 runs (24 atoms, spin-polarised): 40 s (20 k-points) and 43 s (24 k-points) on 4 vCPUs (Intel Xeon).", "r²SCAN single point, 21 runs: from 6 s (24 atoms, 90 k-points, light settings) to 38 s (24 atoms, 90 k-points, spin-polarised, light settings) on 16 vCPUs, summing to 6.0 min.", "r²SCAN relaxation, 5 runs (24 atoms): from 7 s (40 k-points, 4 steps) to 31 s (192 k-points, 8 steps) on 16 vCPUs (AMD EPYC), summing to 97 s.", "r²SCAN single point with band energies (24 atoms, 90 k-points, bands at 107 k-points): 40 s on 16 vCPUs (Intel Xeon).", "Together these used 2.3 vCPU-hours."]}}